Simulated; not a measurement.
{"material": "amorphous SiO₂/largely crystalline HfO₂ with an oxide layer of 50% Ca and 50% Sr", "family": "dipole layers between amorphous silica and largely crystalline hafnia", "design": {"dopant": "Sr", "codopant": "Ca", "share": 50}, "added_cations_1e14_per_cm2": {"Ca": 3.63, "Sr": 3.63}, "method": "Learned potentials made this structure. NEP89 quenched the two films, and PET-MAD relaxed them, and then, with every mass set to 25 u, melted the middle of the stack at 5000 K, held it at 3200 K for 4.5 ps, cooled it to 1400 K in 9 ps and then to 100 K, and relaxed it. r²SCAN at 500 eV (PAW, Γ point, dipole correction) then relaxed it for up to 12 steps, towards 0.12 eV/Å. Atoms tagged 0 stayed where the potentials put them, and those tagged 2 moved as one body. The undoped stacks' and crystalline oxides' values were calculated beforehand in the DFT code, with the same PAW files. A threshold shift is the vacuum step of a blank, which is the same stack with a layer of HfO₂, less this stack's.", "check_against_measurements": "This method missed its check: for six elements, differences between mean shifts were 0.32 V off, where 0.25 was allowed and predicting no change gives 0.44. That supports a large change's direction, and not its size. The other quantities are unchecked. No measured shift was compared for Ca. Measured with Sr alone, in other stacks: the most negative of five caps of unknown dose (Kirsch et al., Applied Physics Letters, 2008), whose shifts were 0.25 to 0.6 V in size (Sivasubramani et al., VLSI Symposium 2007).", "limits": "There is no silicon channel, gate metal or fixed charge, and the layer was put at the interface by hand. The potentials have no explicit long-range electrostatics. PET-MAD's energies favour large dipoles more than r²SCAN's do, so it probably exaggerates differences between layers. The slab's free faces can set its gap. The melt's height is fixed by an assumed volume for each oxide, which the added thickness mostly repeats.", "note": "This is one small glass. Its step scatters from glass to glass by 0.6 to 1.2 V, depending on the layer, so only the mean of many is a prediction. A state's shares are as the DFT code divides it among the atoms, and another division would give other shares.", "zero_of_the_shifts": "The blank only adds HfO₂ to HfO₂, which should shift nothing, yet its vacuum step lies 0.26 ± 0.05 V from that of the stack with no layer, for an unknown cause. So the zero of these shifts is unsure by about that much, and those from the blank were mostly more negative than the measured ones.", "threshold_shift_of_all_cells_V": {"mean": -1.178, "standard_error": 0.075, "cells": 127, "mean_from_the_stack_with_no_layer": -0.917}, "r2SCAN": {"vacuum_step_hafnia_less_silica_eV": -1.115, "slab_gap_eV": 3.705, "highest_filled_state_shares": {"Si": 0.02, "O": 0.95, "Hf": 0.01, "Ca": 0.01, "Sr": 0.01}, "lowest_empty_state_shares": {"Si": 0.0, "O": 0.4, "Hf": 0.6, "Ca": 0.0, "Sr": 0.0}, "threshold_shift_V": -0.797, "largest_force_left_eV_per_angstrom": 0.092, "dopants": {"Ca": {"effective_coordination_number": 5.49, "oxygen_bond_angstrom": 2.36, "share_of_its_oxygens_on_Si": 0.48, "share_of_its_oxygens_on_Hf": 0.62}, "Sr": {"effective_coordination_number": 5.56, "oxygen_bond_angstrom": 2.535, "share_of_its_oxygens_on_Si": 0.74, "share_of_its_oxygens_on_Hf": 0.32}}, "Si_O_Si_bridges": 42, "oxygens_on_one_Si": 12, "O_O_bonds": 0}, "structure_from_the_learned_potentials": {"cell_angstrom": [10.5, 10.5, 29.0], "elements": "Si Si O O O O Si Si O Si Si Si O O Si O O O O O Si Si Si O Si Si O O Si Si O Si O O O O O Si Si O O O O O O O O O O O Si O Si O O O Si O O O Si O O O O O O O O Si Si O O O O O O O O Hf Hf O Hf Hf O O Hf O O Hf Hf O O O Hf O O O O O O O Hf O O Hf Hf Hf Hf O O Hf Hf O O O Hf Hf O O O O O O Hf O O Hf Hf O O O O Hf O O Hf O O O Hf O Hf O Ca O Sr Sr O O O O Ca O Sr Ca O Ca O Sr", "tags": "0101000101110111110101010110000011101111000110111011010110100001100110101222221122222221122112121212111111122221122122211121221212122111112211111111111111111111", "positions_angstrom": [[0.085, 1.847, 6.324], [1.145, 8.281, 9.396], [5.733, 1.923, 8.987], [2.758, 0.975, 11.303], [9.48, 2.924, 5.693], [9.494, 8.159, 6.264], [8.336, 3.964, 6.32], [2.57, 9.926, 11.758], [6.788, 7.422, 6.034], [3.377, 2.484, 11.278], [8.563, 0.235, 10.548], [6.303, 2.114, 10.529], [6.843, 3.628, 5.745], [1.31, 1.267, 14.542], [4.799, 7.895, 11.366], [2.507, 3.442, 12.178], [4.044, 6.617, 12.075], [8.169, 6.877, 13.779], [8.656, 5.58, 6.215], [7.184, 9.3, 13.77], [0.212, 9.227, 6.615], [1.625, 5.946, 14.633], [4.4, 2.756, 8.592], [0.942, 6.94, 13.624], [8.275, 7.118, 6.696], [8.758, 7.496, 9.796], [1.767, 9.136, 10.592], [4.267, 8.167, 5.253], [3.259, 9.254, 6.003], [3.869, 7.798, 8.371], [1.657, 8.867, 5.892], [5.261, 3.991, 6.006], [8.982, 4.278, 12.424], [8.309, 6.086, 10.564], [1.882, 9.686, 13.162], [4.216, 2.88, 5.381], [6.345, 7.856, 11.842], [8.337, 10.118, 14.682], [4.578, 5.974, 13.541], [3.494, 3.215, 9.822], [1.594, 2.156, 5.775], [10.28, 0.24, 6.128], [2.362, 7.375, 8.799], [4.729, 7.873, 9.741], [9.698, 0.576, 11.555], [8.092, 7.309, 8.316], [8.58, 1.347, 9.288], [5.013, 2.195, 11.593], [7.116, 3.528, 10.643], [3.715, 9.208, 7.573], [8.431, 4.472, 10.945], [8.455, 9.077, 10.184], [5.203, 6.975, 5.932], [5.532, 7.168, 14.173], [8.313, 3.641, 7.9], [8.305, 9.315, 16.095], [6.902, 7.723, 13.415], [0.012, 2.103, 7.926], [10.423, 7.306, 9.911], [4.516, 6.73, 7.372], [3.172, 1.799, 6.052], [5.078, 5.465, 5.306], [3.427, 1.845, 7.663], [4.113, 9.315, 11.854], [9.667, 3.793, 10.006], [3.462, 0.288, 5.496], [4.916, 3.97, 7.618], [9.304, 2.891, 16.007], [7.027, 0.758, 11.104], [9.313, 2.744, 8.794], [1.075, 10.191, 14.52], [0.502, 9.185, 8.234], [3.939, 1.07, 18.079], [4.408, 4.3, 21.934], [1.931, 2.545, 23.692], [4.74, 6.05, 23.746], [9.99, 2.542, 23.747], [1.931, 6.047, 23.693], [5.326, 4.589, 13.549], [0.16, 4.126, 19.964], [3.297, 9.546, 22.219], [7.18, 9.548, 23.691], [5.885, 7.796, 23.321], [0.633, 4.292, 23.322], [4.407, 0.798, 21.935], [1.88, 7.797, 21.734], [0.632, 7.793, 23.321], [7.073, 7.595, 18.45], [6.792, 3.365, 16.589], [0.636, 0.793, 23.322], [8.548, 9.546, 22.219], [3.904, 2.602, 20.213], [9.65, 6.053, 20.04], [9.66, 0.794, 21.934], [5.463, 1.94, 16.812], [7.13, 7.793, 21.734], [1.077, 2.273, 19.571], [1.931, 9.545, 23.692], [9.07, 2.596, 20.158], [7.182, 6.048, 23.694], [9.702, 4.141, 18.218], [6.328, 2.288, 19.182], [5.481, 4.185, 19.638], [7.858, 1.101, 14.338], [6.98, 0.781, 17.216], [0.277, 8.01, 19.733], [0.154, 4.242, 16.362], [3.296, 6.049, 22.22], [5.882, 0.796, 23.322], [4.739, 9.546, 23.746], [7.178, 2.545, 23.691], [5.044, 0.774, 19.815], [7.994, 9.567, 18.114], [9.99, 6.044, 23.744], [1.88, 4.296, 21.736], [3.914, 9.547, 20.138], [8.547, 2.543, 22.22], [8.547, 6.044, 22.219], [4.737, 2.549, 23.747], [1.834, 3.158, 16.705], [9.583, 8.006, 18.087], [1.314, 6.131, 16.214], [9.658, 4.292, 21.935], [9.283, 0.803, 18.134], [3.297, 2.548, 22.219], [7.13, 0.795, 21.735], [4.317, 7.967, 17.809], [5.882, 4.297, 23.323], [8.194, 2.588, 17.812], [7.127, 4.297, 21.736], [1.042, 9.857, 19.43], [1.88, 0.798, 21.734], [9.658, 7.795, 21.932], [8.502, 6.169, 18.234], [9.914, 9.899, 14.217], [4.615, 6.034, 19.915], [10.246, 0.763, 19.849], [3.245, 5.767, 14.494], [4.408, 7.798, 21.933], [9.99, 9.543, 23.746], [2.672, 2.844, 18.458], [1.765, 7.403, 18.804], [5.249, 7.976, 19.437], [6.327, 9.83, 19.312], [3.119, 6.052, 17.753], [8.965, 9.58, 20.131], [3.0, 2.992, 14.505], [7.55, 4.632, 14.584], [1.843, 4.623, 19.025], [7.167, 4.804, 18.864], [0.886, 4.454, 14.371], [4.799, 1.508, 15.062], [10.019, 7.749, 15.512], [4.397, 3.881, 17.921], [9.9, 2.091, 13.39], [2.566, 9.381, 17.78], [1.402, 9.301, 15.806], [5.866, 0.639, 13.319], [9.051, 5.768, 16.362], [0.829, 5.328, 11.821]]}, "structure_after_r2SCAN": {"cell_angstrom": [10.5, 10.5, 29.0], "elements": "Si Si O O O O Si Si O Si Si Si O O Si O O O O O Si Si Si O Si Si O O Si Si O Si O O O O O Si Si O O O O O O O O O O O Si O Si O O O Si O O O Si O O O O O O O O Si Si O O O O O O O O Hf Hf O Hf Hf O O Hf O O Hf Hf O O O Hf O O O O O O O Hf O O Hf Hf Hf Hf O O Hf Hf O O O Hf Hf O O O O O O Hf O O Hf Hf O O O O Hf O O Hf O O O Hf O Hf O Ca O Sr Sr O O O O Ca O Sr Ca O Ca O Sr", "tags": "0101000101110111110101010110000011101111000110111011010110100001100110101222221122222221122112121212111111122221122122211121221212122111112211111111111111111111", "positions_angstrom": [[0.085, 1.847, 6.324], [1.152, 8.291, 9.399], [5.733, 1.923, 8.987], [2.733, 1.033, 11.142], [9.48, 2.924, 5.693], [9.494, 8.159, 6.264], [8.336, 3.964, 6.32], [2.595, 10.012, 11.698], [6.788, 7.422, 6.034], [3.364, 2.536, 11.246], [8.56, 0.257, 10.549], [6.293, 2.131, 10.528], [6.843, 3.628, 5.745], [1.407, 1.499, 14.512], [4.874, 8.008, 11.34], [2.497, 3.486, 12.162], [4.208, 6.714, 12.09], [8.385, 7.05, 13.578], [8.656, 5.58, 6.215], [7.318, 9.434, 13.8], [0.212, 9.227, 6.615], [1.824, 6.189, 14.628], [4.4, 2.756, 8.592], [1.139, 7.178, 13.617], [8.275, 7.118, 6.696], [8.754, 7.517, 9.792], [1.759, 9.142, 10.608], [4.267, 8.167, 5.253], [3.259, 9.254, 6.003], [3.869, 7.798, 8.371], [1.657, 8.867, 5.892], [5.261, 3.991, 6.006], [9.014, 4.35, 12.416], [8.3, 6.1, 10.548], [1.967, 9.89, 13.144], [4.216, 2.88, 5.381], [6.423, 8.069, 11.81], [8.462, 10.287, 14.689], [4.757, 6.076, 13.534], [3.514, 3.283, 9.804], [1.594, 2.156, 5.775], [10.28, 0.24, 6.128], [2.362, 7.375, 8.799], [4.756, 7.906, 9.723], [9.684, 0.612, 11.562], [8.092, 7.309, 8.316], [8.573, 1.355, 9.283], [4.996, 2.215, 11.586], [7.119, 3.538, 10.664], [3.715, 9.208, 7.573], [8.437, 4.488, 10.936], [8.472, 9.105, 10.165], [5.203, 6.975, 5.932], [5.786, 7.217, 14.148], [8.313, 3.641, 7.9], [8.443, 9.546, 16.13], [7.077, 7.879, 13.336], [0.012, 2.103, 7.926], [10.422, 7.323, 9.913], [4.516, 6.73, 7.372], [3.172, 1.799, 6.052], [5.078, 5.465, 5.306], [3.427, 1.845, 7.663], [4.13, 9.4, 11.793], [9.663, 3.79, 10.008], [3.462, 0.288, 5.496], [4.916, 3.97, 7.618], [9.418, 3.241, 15.989], [7.026, 0.781, 11.11], [9.313, 2.744, 8.794], [1.212, 10.422, 14.508], [0.502, 9.185, 8.234], [4.14, 1.422, 18.101], [4.782, 4.685, 21.964], [2.306, 2.929, 23.722], [5.115, 6.434, 23.776], [10.365, 2.927, 23.777], [2.306, 6.432, 23.723], [5.435, 4.654, 13.546], [0.412, 4.5, 19.967], [3.672, 9.931, 22.249], [7.555, 9.933, 23.721], [6.26, 8.18, 23.351], [1.008, 4.677, 23.352], [4.782, 1.182, 21.965], [2.255, 8.182, 21.764], [1.008, 8.178, 23.351], [7.288, 7.916, 18.517], [6.901, 3.646, 16.554], [1.011, 1.178, 23.352], [8.923, 9.93, 22.249], [4.186, 2.983, 20.222], [9.864, 6.42, 20.056], [10.035, 1.179, 21.964], [5.632, 2.177, 16.762], [7.505, 8.178, 21.764], [1.335, 2.644, 19.63], [2.306, 9.93, 23.722], [9.339, 2.986, 20.199], [7.556, 6.433, 23.724], [9.938, 4.473, 18.227], [6.56, 2.63, 19.168], [5.692, 4.536, 19.63], [7.963, 1.26, 14.331], [7.124, 1.05, 17.221], [0.49, 8.406, 19.729], [0.322, 4.512, 16.356], [3.671, 6.434, 22.25], [6.258, 1.18, 23.352], [5.114, 9.93, 23.776], [7.553, 2.93, 23.721], [5.282, 1.134, 19.825], [8.199, 9.92, 18.14], [10.366, 6.428, 23.774], [2.255, 4.681, 21.766], [4.161, 9.923, 20.162], [8.922, 2.928, 22.25], [8.922, 6.429, 22.249], [5.112, 2.934, 23.777], [2.002, 3.418, 16.73], [9.793, 8.351, 18.094], [1.496, 6.393, 16.204], [10.032, 4.676, 21.965], [9.414, 1.203, 18.166], [3.672, 2.933, 22.249], [7.505, 1.18, 21.765], [4.553, 8.34, 17.844], [6.257, 4.682, 23.353], [8.314, 3.003, 17.844], [7.502, 4.682, 21.766], [1.255, 10.254, 19.389], [2.255, 1.183, 21.764], [10.033, 8.18, 21.962], [8.713, 6.505, 18.254], [10.05, 10.093, 14.249], [4.87, 6.396, 19.96], [10.455, 1.159, 19.833], [3.441, 5.969, 14.528], [4.784, 8.182, 21.963], [10.365, 9.928, 23.776], [2.896, 3.212, 18.472], [1.965, 7.784, 18.782], [5.477, 8.345, 19.475], [6.58, 10.178, 19.385], [3.325, 6.43, 17.737], [9.247, 9.943, 20.148], [3.127, 3.194, 14.478], [7.704, 4.889, 14.588], [2.077, 4.99, 19.015], [7.416, 5.046, 18.789], [1.059, 4.714, 14.366], [4.909, 1.682, 15.059], [10.263, 8.026, 15.592], [4.594, 4.275, 17.953], [9.978, 2.209, 13.313], [2.786, 9.751, 17.775], [1.595, 9.568, 15.803], [5.972, 0.773, 13.348], [9.223, 6.09, 16.38], [0.769, 5.504, 11.91]]}, "run_times": ["melt and quench of 2 cells with the learned potential PET-MAD, 64 runs (160 atoms): 1,929 to 5,325 s each on 4 vCPUs (AMD EPYC, Intel Xeon).", "r²SCAN relaxation, 127 runs (160 atoms): 106 to 887 s each on 16 vCPUs (AMD EPYC, Intel Xeon).", "HSE06 single point, 4 runs (160 atoms): 398 to 723 s each on 16 vCPUs (AMD EPYC, Intel Xeon)."]}